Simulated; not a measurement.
{"formula": "KSr(CO3)F", "space_group": "P-6m2", "property": "refractive index and optical absorption", "method": {"name": "r²SCAN by independent particles, moved to HSE06's gap, without excitons, local fields, phonons or spin–orbit coupling", "program": "dft", "known_error": "In our tests on 54 crystals with direct gaps over 1.2 eV, it missed the refractive index measured below the gap by 3% on average, while Abbe numbers were about a quarter too high, and absorption near the edge was often only half the measured."}, "notes": ["Local fields, which are strong in a molecule or a molecular ion, would lower the index most along its bonds, and can halve the birefringence, though they hardly changed a carbonate's.", "The remaining notes are on the crystal's structure and ground state.", "The gap in r²SCAN is typically 20 to 30% too narrow, by our tests."], "values": {"refractive_index_at_long_wavelengths": 1.51, "electronic_permittivity": 2.29, "refractive_index_at_589_nm": 1.52, "refractive_index_at_589_nm_by_polarisation": {"across c": 1.55, "along c": 1.45}, "birefringence_at_long_wavelengths": 0.096, "birefringence_at_589_nm": 0.101, "abbe_number": 73, "onset_of_direct_absorption_at_1_per_μm_eV": 7.3, "onset_above_band_gap_eV": 1.39, "onset_of_direct_absorption_at_10_per_μm_eV": 8.54, "direct_absorption_at_589_nm_per_μm": 0, "efficiency_of_an_ideal_solar_cell_0.5_μm_thick_by_direct_absorption_percent": 0.0}, "measured": ["The measured optical gap is 6.36 eV, an absorption edge, at an unstated temperature, by optical transmission, on a single crystal, taken here to be of the form with space group P-6m2 (Zhang and Halasyamani, CrystEngComm, 2017).", "The measured birefringence is 0.1049, for light of 1,064 nm, from the refractive indices, on a single crystal (Zhang and Halasyamani, CrystEngComm, 2017).", "A measured optical gap includes the effect of vibrations, which usually narrow it, by as much as 1 eV in the widest gaps. The exciton's binding lowers it too, and only some calculations include that. It can lie above a calculated one where the gap is indirect or forbidden, or where it is read from a Tauc plot, which depends on the kind of transition that is assumed.", "Measured: size of the birefringence 0.1117 (at 532 nm, refractive indices measured at five wavelengths)."], "structure": {"cell": {"a": 5.247, "c": 4.71}, "sites": [["K", "1a", 0, 0, 0], ["Sr", "1d", "1/3", "2/3", 0.5], ["C", "1f", "2/3", "1/3", 0.5], ["O", "3k", 0.8086, 0.1914, 0.5], ["F", "1c", "1/3", "2/3", 0]], "relaxed_in": "r²SCAN", "starting_structure": "a measured one from the Crystallography Open Database"}, "ground_state": {"method": "r²SCAN", "program": "dft", "energy_above_hull_meV_per_atom": 8, "magnetic_order": "none"}, "notes_on_the_results": {"notes": ["Every transition is moved up by 1.19 eV, which makes the least direct gap 5.91 eV, as in HSE06. That is also its band gap.", "The transition across r²SCAN's least direct gap, at Γ, is forbidden or nearly so: its Kane energy 2|p|²/m is under 0.01 eV. The first transition at that point whose mean Kane energy is 1 eV or more lies 1.31 eV higher.", "Direct absorption that is under 1 per μm, but can still matter in a thick piece, begins at the least direct gap of 5.91 eV.", "Some polarisation reaches 1 per μm at 7.26 eV, and at 7.98 eV all of them do, a spread of 0.72 eV. By axis, it is first reached at 7.26 eV across c and 7.98 eV along c.", "Up to 13 eV, the mean ε₂, smoothed, has peaks of 6.7 at 9.1 eV, 2.2 at 10.5 eV and 1.9 at 12.4 eV.", "The onsets share the error of HSE06's gap. In our tests on crystals other than halides to which it gave 4 to 6 eV, HSE06 missed 14 measured band gaps by 0.4 eV on average, nearly always too narrow, and 28 edges of absorption by as much, either way."]}, "run_times": {"this_property": ["HSE06 single point (7 atoms, 4×4×4 k-mesh): 7 s on 16 vCPUs (AMD EPYC).", "r²SCAN single point with independent-particle optics, 2 runs (7 atoms, 162 k-points): 9 s (1 k-point for the optics, 20 empty bands) and 91 s (29 empty bands) on 4 vCPUs (AMD EPYC).", "Together these used 8.5 vCPU-minutes."]}}